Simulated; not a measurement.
{"formula": "BiCuS2", "space_group": "Pnma", "property": "infrared spectrum", "method": {"name": "r²SCAN+rVV10, from the harmonic vibrations at Γ and the Born charges, with the response to a field in r²SCAN", "program": "dft", "known_error": "In our tests of r²SCAN on 200 measured infrared and Raman lines of 41 crystals, half of the frequencies were within 1.6% and nine in ten within 7%, soft ones worst, but no intensity was compared with a measurement."}, "notes": ["By symmetry, the optical modes are 8Ag + 4B1g + 8B2g + 4B3g, seen in Raman spectra alone; 7B1u + 3B2u + 7B3u, seen in infrared spectra alone; and 4Au, seen in neither.", "Only a few kinds of bond are examined in naming a mode's motion, so it may also stretch others.", "The lines are at their harmonic, transverse frequencies. Stability away from Γ wasn't calculated. Intensities are areas, averaged over directions and for a mole of the formula as it's written. A relative one has the largest as 100, and is null where symmetry forbids the line. Brackets give the direction of the field that is absorbed. Only the main shares of the kinetic energy are given.", "The values leave out spin–orbit coupling.", "The remaining notes are on the crystal's structure and ground state.", "r²SCAN+rVV10 puts Cu's and Ag's filled d levels too high, so such a compound's gap is typically 0.6 to 1.1 eV too narrow, and can close.", "With spin–orbit coupling a gap in r²SCAN+rVV10 is usually too narrow, so it needn't be nearer the real one than the gap without."], "structure": {"cell": {"a": 6.18, "b": 3.891, "c": 14.362}, "sites": [["Bi", "4c", 0.2323, 0.25, 0.0623], ["Cu", "4c", 0.2443, 0.25, 0.8285], ["S", "4c", 0.1389, 0.25, 0.4011], ["S", "4c", 0.377, 0.25, 0.6804]], "relaxed_in": "r²SCAN+rVV10", "starting_structure": "a measured one from the Crystallography Open Database"}, "values": {"infrared_active_lines": 17, "strongest_line_cm-1": 189, "its_intensity_km_per_mol": 625, "total_intensity_km_per_mol": 1307, "highest_polar_longitudinal_frequency_cm-1": 329, "lines": [{"frequency_cm-1": 25, "symmetry": "Au", "relative_intensity": null, "raman_active": false, "kinetic_energy": "Bi 87%"}, {"frequency_cm-1": 35, "symmetry": "B1g", "relative_intensity": null, "raman_active": true, "kinetic_energy": "Bi 92%"}, {"frequency_cm-1": 36, "symmetry": "B1u (∥ c)", "relative_intensity": 0, "raman_active": false, "kinetic_energy": "Bi 78%"}, {"frequency_cm-1": 37, "symmetry": "B3g", "relative_intensity": null, "raman_active": true, "kinetic_energy": "Bi 93%"}, {"frequency_cm-1": 40, "symmetry": "Ag", "relative_intensity": null, "raman_active": true, "kinetic_energy": "Bi 46%, Cu 33%, S 21%"}, {"frequency_cm-1": 54, "symmetry": "B2g", "relative_intensity": null, "raman_active": true, "kinetic_energy": "Bi 81%"}, {"frequency_cm-1": 55, "symmetry": "B2u (∥ b)", "relative_intensity": 12, "raman_active": false, "kinetic_energy": "Cu 55%, Bi 31%"}, {"frequency_cm-1": 57, "symmetry": "Ag", "relative_intensity": null, "raman_active": true, "kinetic_energy": "Bi 64%, Cu 23%"}, {"frequency_cm-1": 60, "symmetry": "B3g", "relative_intensity": null, "raman_active": true, "kinetic_energy": "Cu 82%, S 18%"}, {"frequency_cm-1": 61, "symmetry": "Au", "relative_intensity": null, "raman_active": false, "kinetic_energy": "Cu 77%, S 17%"}, {"frequency_cm-1": 65, "symmetry": "B1g", "relative_intensity": null, "raman_active": true, "kinetic_energy": "Cu 83%, S 15%"}, {"frequency_cm-1": 69, "symmetry": "B2g", "relative_intensity": null, "raman_active": true, "kinetic_energy": "Bi 66%, Cu 22%"}, {"frequency_cm-1": 77, "symmetry": "B3u (∥ a)", "relative_intensity": 0, "raman_active": false, "kinetic_energy": "Bi 59%, Cu 30%"}, {"frequency_cm-1": 86, "symmetry": "B3u (∥ a)", "relative_intensity": 0, "raman_active": false, "kinetic_energy": "Bi 51%, Cu 36%"}, {"frequency_cm-1": 88, "symmetry": "Ag", "relative_intensity": null, "raman_active": true, "kinetic_energy": "Bi 49%, Cu 40%"}, {"frequency_cm-1": 113, "symmetry": "B2g", "relative_intensity": null, "raman_active": true, "kinetic_energy": "Cu 70%, Bi 23%"}, {"frequency_cm-1": 117, "symmetry": "B1u (∥ c)", "relative_intensity": 0, "raman_active": false, "kinetic_energy": "Cu 73%, Bi 20%"}, {"frequency_cm-1": 126, "symmetry": "B3u (∥ a)", "relative_intensity": 0, "raman_active": false, "kinetic_energy": "Cu 86%"}, {"frequency_cm-1": 134, "symmetry": "Ag", "relative_intensity": null, "raman_active": true, "kinetic_energy": "Cu 64%, Bi 28%"}, {"frequency_cm-1": 138, "symmetry": "B1u (∥ c)", "relative_intensity": 0, "raman_active": false, "kinetic_energy": "Cu 85%"}, {"frequency_cm-1": 138, "symmetry": "B2g", "relative_intensity": null, "raman_active": true, "kinetic_energy": "Cu 79%, Bi 17%"}, {"frequency_cm-1": 166, "symmetry": "Ag", "relative_intensity": null, "raman_active": true, "kinetic_energy": "S 82%, Cu 17%"}, {"frequency_cm-1": 170, "symmetry": "B1u (∥ c)", "relative_intensity": 34, "raman_active": false, "kinetic_energy": "S 87%"}, {"frequency_cm-1": 178, "symmetry": "B2g", "relative_intensity": null, "raman_active": true, "kinetic_energy": "S 96%"}, {"frequency_cm-1": 187, "symmetry": "B3u (∥ a)", "relative_intensity": 7, "raman_active": false, "kinetic_energy": "S 90%"}, {"frequency_cm-1": 189, "symmetry": "B2u (∥ b)", "relative_intensity": 100, "raman_active": false, "kinetic_energy": "S 75%, Cu 19%", "motion": "stretches Cu–S"}, {"frequency_cm-1": 203, "symmetry": "B3g", "relative_intensity": null, "raman_active": true, "kinetic_energy": "S 88%"}, {"frequency_cm-1": 210, "symmetry": "Au", "relative_intensity": null, "raman_active": false, "kinetic_energy": "S 87%"}, {"frequency_cm-1": 230, "symmetry": "B1g", "relative_intensity": null, "raman_active": true, "kinetic_energy": "S 93%"}, {"frequency_cm-1": 232, "symmetry": "Au", "relative_intensity": null, "raman_active": false, "kinetic_energy": "S 86%", "motion": "stretches Cu–S"}, {"frequency_cm-1": 241, "symmetry": "B1g", "relative_intensity": null, "raman_active": true, "kinetic_energy": "S 84%, Cu 16%", "motion": "stretches Cu–S"}, {"frequency_cm-1": 244, "symmetry": "B3u (∥ a)", "relative_intensity": 30, "raman_active": false, "kinetic_energy": "S 77%, Cu 18%", "motion": "stretches Cu–S"}, {"frequency_cm-1": 248, "symmetry": "B3g", "relative_intensity": null, "raman_active": true, "kinetic_energy": "S 86%", "motion": "stretches Cu–S"}, {"frequency_cm-1": 250, "symmetry": "Ag", "relative_intensity": null, "raman_active": true, "kinetic_energy": "S 79%, Cu 17%", "motion": "stretches Cu–S"}, {"frequency_cm-1": 250, "symmetry": "B2u (∥ b)", "relative_intensity": 3, "raman_active": false, "kinetic_energy": "S 92%", "motion": "stretches Cu–S"}, {"frequency_cm-1": 268, "symmetry": "B1u (∥ c)", "relative_intensity": 0, "raman_active": false, "kinetic_energy": "S 86%", "motion": "stretches Cu–S"}, {"frequency_cm-1": 272, "symmetry": "B2g", "relative_intensity": null, "raman_active": true, "kinetic_energy": "S 86%", "motion": "stretches Cu–S"}, {"frequency_cm-1": 295, "symmetry": "B3u (∥ a)", "relative_intensity": 15, "raman_active": false, "kinetic_energy": "S 91%"}, {"frequency_cm-1": 297, "symmetry": "B2g", "relative_intensity": null, "raman_active": true, "kinetic_energy": "S 92%", "motion": "stretches Cu–S"}, {"frequency_cm-1": 300, "symmetry": "Ag", "relative_intensity": null, "raman_active": true, "kinetic_energy": "S 94%"}, {"frequency_cm-1": 300, "symmetry": "B1u (∥ c)", "relative_intensity": 7, "raman_active": false, "kinetic_energy": "S 91%", "motion": "stretches Cu–S"}, {"frequency_cm-1": 307, "symmetry": "B1u (∥ c)", "relative_intensity": 0, "raman_active": false, "kinetic_energy": "S 95%", "motion": "stretches Cu–S"}, {"frequency_cm-1": 312, "symmetry": "B2g", "relative_intensity": null, "raman_active": true, "kinetic_energy": "S 95%", "motion": "stretches Cu–S"}, {"frequency_cm-1": 323, "symmetry": "Ag", "relative_intensity": null, "raman_active": true, "kinetic_energy": "S 93%", "motion": "stretches Cu–S"}, {"frequency_cm-1": 329, "symmetry": "B3u (∥ a)", "relative_intensity": 0, "raman_active": false, "kinetic_energy": "S 92%", "motion": "stretches Cu–S"}]}, "ground_state": {"method": "r²SCAN+rVV10", "program": "dft", "energy_above_hull_meV_per_atom": 0, "magnetic_order": "none"}, "notes_on_the_results": {"notes": ["The Born charges, as means over directions and each element's atoms, are 3.81 for Bi, 0.66 for Cu and −2.24 for S. A line's dipole needn't follow from the mean Born charges, since their principal values run from 1.89 to 5.19 for Bi and from −3.60 to −0.83 for S."]}, "run_times": {"this_property": ["r²SCAN+rVV10 finite-difference Γ-point phonons with their ground state (16 atoms, 80 k-points): 2.4 min on 16 vCPUs (AMD EPYC).", "r²SCAN DFPT permittivity and Born charges with their ground state (16 atoms, 80 k-points, 288-point k-mesh for the density and further k-points of its own for the field's response): 3.4 min on 16 vCPUs (AMD EPYC).", "Together these used 92 vCPU-minutes."]}}